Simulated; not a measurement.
{"formula": "Ba6P2I3Br", "space_group": "C2/m", "property": "orbital make-up of the electronic states", "method": {"name": "r²SCAN+rVV10, with Löwdin's projections of the states", "program": "our DFT code", "known_error": "In our tests on 61 crystals, our DFT code and VASP agreed within 0.05 eV on a centre and 1 point on a share nine times in ten, but another choice of orbitals often changes a share by 10 to 60% of itself, and typically moves a centre by 0.1 eV, or by 0.3 for an early metal's d and 0.7 for a metal's p."}, "notes": ["Our DFT code projects the states on free atoms' orbitals, made orthogonal by Löwdin's method, and our own script averages over energy, so counts and shares are approximate.", "A shell's centre is the mean energy of the middle 80% of its filled states, over all its element's atoms, and its marks are the means around their 10% and 90% points. Its count includes its share of the bonds, so a formally empty shell has one too.", "Energies are from the Fermi level, and states are counted down to −17 eV. A shell may have gaps between its marks, so its centre is a mean and needn't be a level. Weight in a distant band can pull a mark far out, and the centre too.", "Densities of states are of both spins, and are converged to about 5%, except beside narrow peaks and in dips. Those at the Fermi level are averaged over about 0.1 eV, so beside a steep edge they take in its tail.", "The rest of the states lies in shells that aren't named, such as most elements' outer s, or in no orbital, as between the atoms. Most metals' empty p shells aren't projected on, so their neighbours' counts and shares take in part of that weight.", "The empty d shell of Ba is projected on for the shares, and not for the counts.", "The d shell of Ba is wide enough to take in part of the neighbours' states, so its weight at the Fermi level can be too high.", "These states are calculated without spin–orbit coupling, which would split Ba 5p, Br 4p and I 5p."], "values": {"filled_shells": {"Ba 5p": {"electrons_per_atom": 6.0, "centre_eV": -14.76, "lower_mark_eV": -15.1, "upper_mark_eV": -14.4}, "P 3p": {"electrons_per_atom": 5.0, "centre_eV": -2.3, "lower_mark_eV": -2.9, "upper_mark_eV": -2.1}, "I 5p": {"electrons_per_atom": 5.7, "centre_eV": -5.47, "lower_mark_eV": -5.9, "upper_mark_eV": -5.1}, "Br 4p": {"electrons_per_atom": 5.7, "centre_eV": -6.37, "lower_mark_eV": -6.5, "upper_mark_eV": -5.9}}, "states_at_the_fermi_level_per_eV_per_atom": 0.41, "mean_states_per_eV_per_atom_in_ranges_from_the_fermi_level": {"−1.5 to 0 eV": 0.11, "−0.3 to 0 eV": 0.33, "0 to 0.3 eV": 0.5, "0 to 1.5 eV": 0.7}, "shares_at_the_fermi_level_percent": {"Ba 5d": 89, "P 3p": 2, "I 5p": 2, "the rest": 6}, "states_at_the_fermi_level_per_eV_per_atom_of_its_element": {"Ba 5d": 0.73, "P 3p": 0.051, "I 5p": 0.032, "Br 4p": 0.02}}, "structure": {"cell": {"a": 8.183, "b": 14.131, "c": 8.515, "beta": 108.51}, "sites": [["Ba", "4i", 0.2187, 0, 0.2103], ["Ba", "8j", 0.2476, 0.3241, 0.2149], ["P", "4g", 0, 0.1676, 0], ["I", "2c", 0, 0, 0.5], ["I", "4h", 0, 0.3397, 0.5], ["Br", "2b", 0, 0.5, 0]], "relaxed_in": "r²SCAN+rVV10", "starting_structure": "a calculated one from the Alexandria database"}, "ground_state": {"method": "r²SCAN+rVV10", "program": "our DFT code", "energy_above_hull_meV_per_atom": 0, "magnetic_order": "none"}, "notes_on_the_results": {"notes": ["Within 1.5 eV of the Fermi level the density of states, per eV and atom and averaged over about 0.1 eV, is highest (0.98) at +1.40 eV. Unaveraged, it is under 0.002, as in a gap or a very light band, from about −1.99 to −0.74 eV."]}, "run_times": {"this_property": ["Our DFT code, r²SCAN+rVV10 single point with density of states, 2 runs (12 atoms, 5×5×5 k-mesh, 800-point k-mesh for the density of states): 37 s each on 16 vCPUs (AMD EPYC).", "Of these, the runs added for the analysis of the shells (methods run: r²SCAN+rVV10) used 9.9 vCPU-minutes.", "Of these, the runs added for the analysis of the Fermi level (methods run: r²SCAN+rVV10) used 9.9 vCPU-minutes.", "A calculation may also rest on runs that weren't added for it."]}}